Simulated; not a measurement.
{"formula": "Sr3CrN4", "space_group": "Pnma", "property": "spin–orbit splittings at the band edges", "method": {"name": "r²SCAN with spin–orbit coupling", "program": "dft", "known_error": "In our tests on 11 semiconductors with no atom heavier than tellurium, r²SCAN's split-off energies were typically 5% under the measured ones (in Carrier and Wei, arXiv:cond-mat/0403409), while its gaps are usually too narrow, and its spin splittings have had only one test against measurement (Sakano et al., arXiv:1205.3005)."}, "notes": ["The bands, and so the gap, were made self-consistent with spin–orbit coupling, with no atom moved.", "The crystal has an inversion, which with time reversal keeps every level twofold, so no band's spins are split.", "Coordinates of k are in the reciprocal axes of the conventional cell.", "The remaining notes are on the crystal's structure and ground state.", "The gap in r²SCAN is typically 20 to 30% too narrow, by our tests."], "caution": "The crystal's structure or ground state is in some doubt; see the notes after the results.", "values": {"r²SCAN_gap_without_the_coupling_eV": 1.9, "r²SCAN_gap_with_the_coupling_eV": 1.9, "valence_top_at": "near k = (0, 0, 0.25)", "conduction_bottom_at": "Γ", "valence_spin_splitting_meV": 0, "valence_spin_splitting_coefficient_α_eV_Å": 0, "conduction_spin_splitting_meV": 0, "conduction_spin_splitting_coefficient_α_eV_Å": 0}, "structure": {"cell": {"a": 7.412, "b": 8.874, "c": 7.617}, "sites": [["Sr", "4c", 0.1513, 0.25, 0.0693], ["Sr", "8d", 0.0518, 0.5441, 0.2818], ["Cr", "4c", 0.2171, 0.25, 0.5127], ["N", "4c", 0.0014, 0.25, 0.4264], ["N", "4c", 0.2013, 0.25, 0.7425], ["N", "8d", 0.1709, 0.5866, 0.9513]], "relaxed_in": "r²SCAN", "starting_structure": "a calculated one from the Alexandria database"}, "ground_state": {"method": "r²SCAN", "program": "dft", "energy_above_hull_meV_per_atom": 38, "magnetic_order": "none"}, "notes_on_the_results": {"notes": ["Without the coupling, neither edge is a threefold level that lies clear of the other bands, so no split-off energy is given.", "The remaining notes are on the crystal's structure and ground state.", "The crystal lies 38 meV per atom above another structure of this formula, a measured one (COD 8100364) in space group Pbca."]}, "run_times": {"this_property": ["r²SCAN+SOC single point with band energies (32 atoms, 3×3×3 k-mesh, with a search for the band edges over many further k-points): 43 s on 16 vCPUs (Intel Xeon)."]}}